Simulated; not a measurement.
{"formula": "GdTiO3Cl", "space_group": "C2/m", "property": "Bader charges", "method": {"name": "r²SCAN, with Bader's analysis of the density", "program": "our DFT code", "known_error": "In our tests on over 100 crystals, our DFT code's and VASP's mean charges of an element differed by 0.01 e in the median, and by about 0.3 e at most, in perchlorates, where our DFT code's match a calculation with all the electrons."}, "notes": ["Sites are numbered by element in the order of the structure's list, and are given only where an element's atoms differ by 0.05 e or more.", "A Bader charge is not an oxidation state: in a salt it's usually smaller, and in an alloy it also counts how the atoms share the space.", "Our own script averages the atoms' charges, and gives any maximum of the density on a bond between two like atoms of a non-metal or metalloid to those atoms.", "The remaining notes are on the crystal's structure and ground state.", "In a wide-gap oxide of Ti, V, Nb, Ta, Mo or W, the gap in r²SCAN is typically 0 to 15% below the measured edge of absorption, by our tests.", "r²SCAN can choose the wrong magnetic order, or give one to a crystal that really has none."], "caution": "The crystal's structure or ground state is in some doubt; see the notes after the results.", "structure": {"cell": {"a": 9.748, "b": 3.916, "c": 10.017, "beta": 106.73}, "sites": [["Gd", "4i", 0.2207, 0, 0.2048], ["Ti", "4i", 0.3799, 0, 0.5671], ["O", "4i", 0.1678, 0, 0.4378], ["O", "4i", 0.35, 0, 0.7428], ["O", "4i", 0.4228, 0, 0.3781], ["Cl", "4i", 0.1121, 0, 0.9033]], "relaxed_in": "r²SCAN", "starting_structure": "a calculated one from the Materials Project"}, "values": {"mean_charges_e": {"Gd": 2.17, "Ti": 2.34, "O": -1.25, "Cl": -0.77}, "charges_of_unlike_sites_e": {"O1": -1.27, "O2": -1.25, "O3": -1.22}, "mean_basin_volumes_Å3": {"Gd": 15.1, "Ti": 7.0, "O": 13.8, "Cl": 27.9}}, "ground_state": {"method": "r²SCAN", "program": "our DFT code", "energy_above_hull_meV_per_atom": 0, "magnetic_order": "antiferromagnetic", "kind_of_order_is_decided_in_this_method": false}, "notes_on_the_results": {"notes": ["The remaining notes are on the crystal's structure and ground state.", "The magnetic order is undecided, since the lowest states are too close to rank with confidence.", "The gap depends on the order: in r²SCAN and on the same k-points, another state, with a net moment of 7.0 μB per formula unit, has a gap that is 0.07 eV narrower."]}, "run_times": {"this_property": ["Our DFT code, r²SCAN single point with Bader charges (24 atoms, 120 k-points, spin-polarised): 1.7 min on 16 vCPUs (Intel Xeon)."]}}